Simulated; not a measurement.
{"formula": "LiZnPO4", "space_group": "Cc", "property": "permittivity and refractive index", "units": {}, "notes": ["The starting structure is a measured one from the Crystallography Open Database, with 112 atoms in the primitive cell.", "A method without structure_from relaxed the crystal itself. Its time sums all of its runs on this crystal, with any search of magnetic orders. A method with structure_from starts from that ground state, whose runs its time leaves out, and so does one with relaxed_again_from, which then relaxes the crystal by its own method. Runs on elements and free atoms, which many crystals share, are mostly left out too. Machines differ, so like runs' times can differ severalfold. K-points are counted before symmetry."], "calculated": {"the local density approximation": [{"method": "LDA", "program": "dft", "structure_from": "LDA", "calculation": "the dielectric response", "qualified_as": {"refractive index": "of the electrons alone, at long wavelengths", "birefringence": "of the electrons alone, at long wavelengths; in size"}, "values": {"static permittivity": 5.75, "electronic permittivity": 2.74, "refractive index": 1.66, "birefringence": 0.0128}, "details": {"static permittivity": "a mean over directions, with 5.92 along a, 5.81 across it in the plane of a and b, and 5.53 normal to that of the calculated Cc cell", "electronic permittivity": "a mean over directions, with 2.76 along a, 2.74 across it in the plane of a and b, and 2.72 normal to that of the calculated Cc cell", "refractive index": "a mean over directions, with 1.66 along a, 1.66 across it in the plane of a and b, and 1.65 normal to that of the calculated Cc cell"}, "vCPU_hours": 12, "longest_run": "LDA DFPT Γ-point phonons, permittivity and Born charges with their ground state (112 atoms, 15 k-points, further k-points of its own for the field's response): 45 min on 16 vCPUs (AMD EPYC)"}], "GGAs": [{"method": "BLYP", "program": "dft", "structure_from": "BLYP", "calculation": "the dielectric response", "qualified_as": {"refractive index": "of the electrons alone, at long wavelengths", "birefringence": "of the electrons alone, at long wavelengths; in size"}, "values": {"static permittivity": 6.07, "electronic permittivity": 2.64, "refractive index": 1.62, "birefringence": 0.0111}, "details": {"static permittivity": "a mean over directions, with 6.28 along a, 6.12 across it in the plane of a and b, and 5.81 normal to that of the calculated Cc cell", "electronic permittivity": "a mean over directions, with 2.66 along a, 2.64 across it in the plane of a and b, and 2.62 normal to that of the calculated Cc cell", "refractive index": "a mean over directions, with 1.63 along a, 1.62 across it in the plane of a and b, and 1.62 normal to that of the calculated Cc cell"}, "vCPU_hours": 7.5, "longest_run": "BLYP DFPT Γ-point phonons, permittivity and Born charges with their ground state (112 atoms, 9 k-points, further k-points of its own for the field's response): 28 min on 16 vCPUs (AMD EPYC)"}, {"method": "PBE", "program": "dft", "structure_from": "PBE", "calculation": "the dielectric response", "qualified_as": {"refractive index": "of the electrons alone, at long wavelengths", "birefringence": "of the electrons alone, at long wavelengths; in size"}, "values": {"static permittivity": 6.04, "electronic permittivity": 2.67, "refractive index": 1.63, "birefringence": 0.0116}, "details": {"static permittivity": "a mean over directions, with 6.24 along a, 6.1 across it in the plane of a and b, and 5.78 normal to that of the calculated Cc cell", "electronic permittivity": "a mean over directions, with 2.69 along a, 2.67 across it in the plane of a and b, and 2.65 normal to that of the calculated Cc cell", "refractive index": "a mean over directions, with 1.64 along a, 1.63 across it in the plane of a and b, and 1.63 normal to that of the calculated Cc cell"}, "vCPU_hours": 191, "longest_run": "PBE DFPT Γ-point phonons, permittivity and Born charges with their ground state (112 atoms, 9 k-points): 12 h on 16 vCPUs (AMD EPYC)"}, {"method": "PBEsol", "program": "dft", "structure_from": "PBEsol", "calculation": "the dielectric response", "qualified_as": {"refractive index": "of the electrons alone, at long wavelengths", "birefringence": "of the electrons alone, at long wavelengths; in size"}, "values": {"static permittivity": 5.91, "electronic permittivity": 2.71, "refractive index": 1.65, "birefringence": 0.012}, "details": {"static permittivity": "a mean over directions, with 6.1 along a, 5.98 across it in the plane of a and b, and 5.66 normal to that of the calculated Cc cell", "electronic permittivity": "a mean over directions, with 2.73 along a, 2.71 across it in the plane of a and b, and 2.69 normal to that of the calculated Cc cell", "refractive index": "a mean over directions, with 1.65 along a, 1.65 across it in the plane of a and b, and 1.64 normal to that of the calculated Cc cell"}, "vCPU_hours": 17, "longest_run": "PBEsol DFPT Γ-point phonons, permittivity and Born charges with their ground state (112 atoms, 15 k-points, further k-points of its own for the field's response): 62 min on 16 vCPUs (Intel Xeon)"}, {"method": "revPBE", "program": "dft", "structure_from": "revPBE", "calculation": "the dielectric response", "qualified_as": {"refractive index": "of the electrons alone, at long wavelengths", "birefringence": "of the electrons alone, at long wavelengths; in size"}, "values": {"static permittivity": 6.21, "electronic permittivity": 2.63, "refractive index": 1.62, "birefringence": 0.0109}, "details": {"static permittivity": "a mean over directions, with 6.42 along a, 6.26 across it in the plane of a and b, and 5.94 normal to that of the calculated Cc cell", "electronic permittivity": "a mean over directions, with 2.64 along a, 2.62 across it in the plane of a and b, and 2.61 normal to that of the calculated Cc cell", "refractive index": "a mean over directions, with 1.63 along a, 1.62 across it in the plane of a and b, and 1.62 normal to that of the calculated Cc cell"}, "vCPU_hours": 18, "longest_run": "revPBE DFPT Γ-point phonons, permittivity and Born charges with their ground state (112 atoms, 9 k-points, further k-points of its own for the field's response): 67 min on 16 vCPUs (Intel Xeon)"}, {"method": "RPBE", "program": "dft", "structure_from": "RPBE", "calculation": "the dielectric response", "qualified_as": {"refractive index": "of the electrons alone, at long wavelengths", "birefringence": "of the electrons alone, at long wavelengths; in size"}, "values": {"static permittivity": 6.25, "electronic permittivity": 2.62, "refractive index": 1.62, "birefringence": 0.0109}, "details": {"static permittivity": "a mean over directions, with 6.46 along a, 6.3 across it in the plane of a and b, and 5.98 normal to that of the calculated Cc cell", "electronic permittivity": "a mean over directions, with 2.64 along a, 2.62 across it in the plane of a and b, and 2.61 normal to that of the calculated Cc cell", "refractive index": "a mean over directions, with 1.62 along a, 1.62 across it in the plane of a and b, and 1.61 normal to that of the calculated Cc cell"}, "vCPU_hours": 7.6, "longest_run": "RPBE DFPT Γ-point phonons, permittivity and Born charges with their ground state (112 atoms, 9 k-points, further k-points of its own for the field's response): 28 min on 16 vCPUs (AMD EPYC)"}], "GGAs with dispersion forces": [{"method": "PBE+D3", "program": "dft", "structure_from": "PBE+D3", "calculation": "the dielectric response", "qualified_as": {"refractive index": "of the electrons alone, at long wavelengths", "birefringence": "of the electrons alone, at long wavelengths; in size"}, "values": {"static permittivity": 6.01, "electronic permittivity": 2.71, "refractive index": 1.65, "birefringence": 0.0139}, "details": {"static permittivity": "a mean over directions, with 6.19 along a, 6.06 across it in the plane of a and b, and 5.77 normal to that of the calculated Cc cell", "electronic permittivity": "a mean over directions, with 2.73 along a, 2.71 across it in the plane of a and b, and 2.69 normal to that of the calculated Cc cell", "refractive index": "a mean over directions, with 1.65 along a, 1.65 across it in the plane of a and b, and 1.64 normal to that of the calculated Cc cell"}, "vCPU_hours": 318, "longest_run": "PBE+D3 DFPT Γ-point phonons, permittivity and Born charges with their ground state (112 atoms, 15 k-points): 20 h on 16 vCPUs (Intel Xeon)"}, {"method": "revPBE+D3", "program": "dft", "structure_from": "revPBE+D3", "calculation": "the dielectric response", "qualified_as": {"refractive index": "of the electrons alone, at long wavelengths", "birefringence": "of the electrons alone, at long wavelengths; in size"}, "values": {"static permittivity": 6.11, "electronic permittivity": 2.71, "refractive index": 1.65, "birefringence": 0.0158}, "details": {"static permittivity": "a mean over directions, with 6.26 along a, 6.15 across it in the plane of a and b, and 5.91 normal to that of the calculated Cc cell", "electronic permittivity": "a mean over directions, with 2.73 along a, 2.71 across it in the plane of a and b, and 2.68 normal to that of the calculated Cc cell", "refractive index": "a mean over directions, with 1.65 along a, 1.65 across it in the plane of a and b, and 1.64 normal to that of the calculated Cc cell"}, "vCPU_hours": 15, "longest_run": "revPBE+D3 DFPT Γ-point phonons, permittivity and Born charges with their ground state (112 atoms, 15 k-points, further k-points of its own for the field's response): 57 min on 16 vCPUs (Intel Xeon)"}], "meta-GGAs": [{"method": "r²SCAN", "program": "dft", "structure_from": "r²SCAN", "calculation": "the dielectric response", "qualified_as": {"refractive index": "of the electrons alone, at long wavelengths", "birefringence": "of the electrons alone, at long wavelengths; in size"}, "values": {"static permittivity": 5.62, "electronic permittivity": 2.57, "refractive index": 1.6, "birefringence": 0.0106}, "details": {"static permittivity": "a mean over directions, with 5.79 along a, 5.67 across it in the plane of a and b, and 5.4 normal to that of the calculated Cc cell", "electronic permittivity": "a mean over directions, with 2.58 along a, 2.57 across it in the plane of a and b, and 2.55 normal to that of the calculated Cc cell", "refractive index": "a mean over directions, with 1.61 along a, 1.6 across it in the plane of a and b, and 1.6 normal to that of the calculated Cc cell"}, "vCPU_hours": 20, "longest_run": "r²SCAN DFPT Γ-point phonons, permittivity and Born charges with their ground state (112 atoms, 15 k-points, further k-points of its own for the field's response): 74 min on 16 vCPUs (Intel Xeon)"}, {"method": "r²SCAN", "program": "dft", "structure_from": "r²SCAN+rVV10", "calculation": "the dielectric response", "qualified_as": {"refractive index": "of the electrons alone, at long wavelengths", "birefringence": "of the electrons alone, at long wavelengths; in size"}, "values": {"electronic permittivity": 2.59, "refractive index": 1.61, "birefringence": 0.0116}, "details": {"electronic permittivity": "a mean over directions, with 2.6 along a, 2.59 across it in the plane of a and b, and 2.57 normal to that of the calculated Cc cell", "refractive index": "a mean over directions, with 1.61 along a, 1.61 across it in the plane of a and b, and 1.6 normal to that of the calculated Cc cell"}, "vCPU_hours": 119, "longest_run": "r²SCAN+rVV10 finite-difference Γ-point phonons with their ground state (112 atoms, 15 k-points): 7.4 h on 16 vCPUs (Intel Xeon)", "time_is_shared_with": ["r²SCAN+rVV10"]}, {"method": "r²SCAN", "program": "dft", "structure_from": "r²SCAN+D4", "calculation": "the dielectric response", "qualified_as": {"refractive index": "of the electrons alone, at long wavelengths", "birefringence": "of the electrons alone, at long wavelengths; in size"}, "values": {"electronic permittivity": 2.58, "refractive index": 1.61, "birefringence": 0.0112}, "details": {"electronic permittivity": "a mean over directions, with 2.6 along a, 2.58 across it in the plane of a and b, and 2.56 normal to that of the calculated Cc cell", "refractive index": "a mean over directions, with 1.61 along a, 1.61 across it in the plane of a and b, and 1.6 normal to that of the calculated Cc cell"}, "vCPU_hours": 42, "longest_run": "r²SCAN+D4 finite-difference Γ-point phonons with their ground state (112 atoms, 15 k-points): 2.5 h on 16 vCPUs (AMD EPYC)", "time_is_shared_with": ["r²SCAN+D4"]}, {"method": "r²SCAN+D3", "program": "dft", "structure_from": "r²SCAN+D3", "calculation": "the dielectric response", "qualified_as": {"refractive index": "of the electrons alone, at long wavelengths", "birefringence": "of the electrons alone, at long wavelengths; in size"}, "values": {"static permittivity": 5.63, "electronic permittivity": 2.59, "refractive index": 1.61, "birefringence": 0.0116}, "details": {"static permittivity": "a mean over directions, with 5.79 along a, 5.68 across it in the plane of a and b, and 5.42 normal to that of the calculated Cc cell", "electronic permittivity": "a mean over directions, with 2.6 along a, 2.59 across it in the plane of a and b, and 2.57 normal to that of the calculated Cc cell", "refractive index": "a mean over directions, with 1.61 along a, 1.61 across it in the plane of a and b, and 1.6 normal to that of the calculated Cc cell"}, "vCPU_hours": 25, "longest_run": "r²SCAN+D3 DFPT Γ-point phonons, permittivity and Born charges with their ground state (112 atoms, 15 k-points, further k-points of its own for the field's response): 94 min on 16 vCPUs (Intel Xeon)"}, {"method": "r²SCAN+D4", "program": "dft", "structure_from": "r²SCAN+D4", "calculation": "the dielectric response", "values": {"static permittivity": 5.62}, "details": {"static permittivity": "a mean over directions, with 5.78 along a, 5.67 across it in the plane of a and b, and 5.41 normal to that of the calculated Cc cell"}, "vCPU_hours": 42, "longest_run": "r²SCAN+D4 finite-difference Γ-point phonons with their ground state (112 atoms, 15 k-points): 2.5 h on 16 vCPUs (AMD EPYC)", "time_is_shared_with": ["r²SCAN"]}, {"method": "r²SCAN+rVV10", "program": "dft", "structure_from": "r²SCAN+rVV10", "calculation": "the dielectric response", "values": {"static permittivity": 5.65}, "details": {"static permittivity": "a mean over directions, with 5.8 along a, 5.7 across it in the plane of a and b, and 5.44 normal to that of the calculated Cc cell"}, "vCPU_hours": 119, "longest_run": "r²SCAN+rVV10 finite-difference Γ-point phonons with their ground state (112 atoms, 15 k-points): 7.4 h on 16 vCPUs (Intel Xeon)", "time_is_shared_with": ["r²SCAN"]}], "hybrid functionals": [{"method": "B3LYP", "program": "dft", "structure_from": "B3LYP", "calculation": "the dielectric response", "qualified_as": {"refractive index": "of the electrons alone, at long wavelengths", "birefringence": "of the electrons alone, at long wavelengths; in size"}, "values": {"electronic permittivity": 2.47, "refractive index": 1.57, "birefringence": 0.00933}, "details": {"electronic permittivity": "a mean over directions, with 2.48 along a, 2.47 across it in the plane of a and b, and 2.45 normal to that of the calculated Cc cell", "refractive index": "a mean over directions, with 1.58 along a, 1.57 across it in the plane of a and b, and 1.57 normal to that of the calculated Cc cell"}, "vCPU_hours": 654, "longest_run": "B3LYP DFPT Γ-point phonons with their ground state, unfinished (112 atoms, 3 k-points): 20 h on 32 vCPUs (AMD EPYC)"}, {"method": "HSE06", "program": "dft", "structure_from": "HSE06", "calculation": "the dielectric response", "qualified_as": {"refractive index": "of the electrons alone, at long wavelengths", "birefringence": "of the electrons alone, at long wavelengths; in size"}, "notes": ["The force constants come from a coarser k-mesh than usual, and are corrected by the change that r²SCAN shows between the two."], "values": {"static permittivity": 5.53, "electronic permittivity": 2.46, "refractive index": 1.57, "birefringence": 0.00904}, "details": {"static permittivity": "a mean over directions, with 5.7 along a, 5.59 across it in the plane of a and b, and 5.31 normal to that of the calculated Cc cell", "electronic permittivity": "a mean over directions, with 2.48 along a, 2.46 across it in the plane of a and b, and 2.45 normal to that of the calculated Cc cell"}, "vCPU_hours": 210, "longest_run": "HSE06 DFPT Γ-point phonons with their ground state (112 atoms, 3 k-points): 5.0 h on 32 vCPUs (Intel Xeon)"}, {"method": "HSE06+D3", "program": "dft", "structure_from": "HSE06+D3", "calculation": "the dielectric response", "qualified_as": {"refractive index": "of the electrons alone, at long wavelengths", "birefringence": "of the electrons alone, at long wavelengths; in size"}, "notes": ["The force constants come from a coarser k-mesh than usual, and are corrected by the change that r²SCAN shows between the two."], "values": {"static permittivity": 5.51, "electronic permittivity": 2.51, "refractive index": 1.58, "birefringence": 0.011}, "details": {"static permittivity": "a mean over directions, with 5.66 along a, 5.56 across it in the plane of a and b, and 5.32 normal to that of the calculated Cc cell", "electronic permittivity": "a mean over directions, with 2.52 along a, 2.51 across it in the plane of a and b, and 2.49 normal to that of the calculated Cc cell", "refractive index": "a mean over directions, with 1.59 along a, 1.58 across it in the plane of a and b, and 1.58 normal to that of the calculated Cc cell"}, "vCPU_hours": 123, "longest_run": "HSE06+D3 DFPT Γ-point phonons with their ground state (112 atoms, 3 k-points): 2.8 h on 32 vCPUs (AMD EPYC)"}, {"method": "HSEsol", "program": "The DFT code and perhaps", "structure_from": "HSEsol", "calculation": "the dielectric response", "qualified_as": {"refractive index": "of the electrons alone, at long wavelengths", "birefringence": "of the electrons alone, at long wavelengths; in size"}, "values": {"electronic permittivity": 2.49, "refractive index": 1.58, "birefringence": 0.00945}, "details": {"electronic permittivity": "a mean over directions, with 2.51 along a, 2.49 across it in the plane of a and b, and 2.48 normal to that of the calculated Cc cell"}, "vCPU_hours": 668, "longest_run": "HSEsol DFPT Γ-point phonons with their ground state, unfinished (112 atoms, 3 k-points): 20 h on 32 vCPUs (AMD EPYC)"}, {"method": "PBE0", "program": "dft", "structure_from": "PBE0", "calculation": "the dielectric response", "qualified_as": {"refractive index": "of the electrons alone, at long wavelengths", "birefringence": "of the electrons alone, at long wavelengths; in size"}, "notes": ["The force constants come from a coarser k-mesh than usual, and are corrected by the change that r²SCAN shows between the two."], "values": {"static permittivity": 5.52, "electronic permittivity": 2.46, "refractive index": 1.57, "birefringence": 0.0091}, "details": {"static permittivity": "a mean over directions, with 5.69 along a, 5.57 across it in the plane of a and b, and 5.3 normal to that of the calculated Cc cell", "electronic permittivity": "a mean over directions, with 2.48 along a, 2.46 across it in the plane of a and b, and 2.45 normal to that of the calculated Cc cell"}, "vCPU_hours": 643, "longest_run": "PBE0 DFPT Γ-point phonons with their ground state (112 atoms, 3 k-points): 19 h on 32 vCPUs (AMD EPYC)"}]}, "without_a_value": [{"methods": ["the dielectric response, on r²SCANh", "the dielectric response, on r²SCAN0"], "why": "It ran, and gave no value of this that we count. Its report says: Permittivity: no result. This cell's response would need more memory than we allow."}]}